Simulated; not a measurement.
{"formula": "MgS", "space_group": "R3m", "property": "band gap under pressure", "method": {"name": "r²SCAN, from cells of slightly less and more volume with the shape and atoms relaxed, at 0 K", "program": "dft", "known_error": "In our tests of r²SCAN on nine mostly stiff crystals without moments, the gap's dE/d ln V was on average 1.0 eV from the measured one and its dE/dP 7 meV per GPa, though a soft crystal's error per GPa can be many times that."}, "notes": ["The remaining notes are on the crystal's structure and ground state.", "The gap in r²SCAN is typically 20 to 30% too narrow, by our tests."], "structure": {"cell": {"a": 4.021, "c": 77.766}, "sites": [["Mg", "3a", 0, 0, 0], ["Mg", "3a", 0, 0, 0.0832], ["Mg", "3a", 0, 0, 0.1664], ["Mg", "3a", 0, 0, 0.2496], ["Mg", "3a", 0, 0, 0.6248], ["Mg", "3a", 0, 0, 0.7083], ["Mg", "3a", 0, 0, 0.7915], ["Mg", "3a", 0, 0, 0.8747], ["S", "3a", 0, 0, 0.0316], ["S", "3a", 0, 0, 0.1148], ["S", "3a", 0, 0, 0.198], ["S", "3a", 0, 0, 0.2812], ["S", "3a", 0, 0, 0.6564], ["S", "3a", 0, 0, 0.7398], ["S", "3a", 0, 0, 0.823], ["S", "3a", 0, 0, 0.9062]], "relaxed_in": "r²SCAN", "starting_structure": "a guess, made by putting other elements into another crystal's structure, and relaxing or resizing it with learned potentials"}, "values": {"gap_slope_with_pressure_meV_per_GPa": 85.7, "gap_slope_with_log_volume_eV": -5.13, "least_direct_gap_slope_with_log_volume_eV": -5.13, "hydrostatic_bulk_modulus_GPa": 59.8}, "measured": ["Measured on MgS (Fm-3m): bulk modulus 78.9 GPa (powder, high-pressure equation of state).", "Measured on MgS (Fm-3m): bulk modulus 78.9 GPa."], "ground_state": {"method": "r²SCAN", "program": "dft", "energy_above_hull_meV_per_atom": 25, "band_gap_eV": 4.14, "magnetic_order": "none"}, "notes_on_the_results": {"notes": ["With 2% less and more volume (steps of 0.02 in ln V), and the shape and atoms relaxed, the pressure changes by +1.24 and −1.15 GPa, which is a bulk modulus of 59.8 GPa. Each 1% of volume changes a by 0.32% and c by 0.35%.", "The r²SCAN gap changes by +103 meV when squeezed and by −102 meV when stretched, so dE/d ln V is −5.13 eV and dE/dP is 85.7 meV per GPa.", "The gap stays direct, so the least direct gap has nearly the same slope.", "The remaining notes are on the crystal's structure and ground state.", "The crystal lies 25 meV per atom above another structure of this formula, a measured one (COD 9008672) in space group Fm-3m."]}, "run_times": {"this_property": ["r²SCAN relaxation in a fixed cell, 5 runs (16 atoms, 121 k-points): from 10 s (4 steps) to 12 s (5 steps) on 16 vCPUs (AMD EPYC), summing to 55 s.", "r²SCAN single point with band energies, 3 runs (16 atoms, 49 k-points): from 12 s to 21 s (both of those: bands at 16 k-points) on 4 vCPUs, summing to 46 s.", "Together these used 18 vCPU-minutes."]}}